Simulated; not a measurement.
{"title": "On GaF₃(01-12) at its fivefold site, one Ga atom takes 1 I in exchange for the surface's halide", "sort": "ligand exchange", "process": "A model of a step in thermal atomic layer etching. Materials and reagents are varied systematically, so this pair needn't be a known or workable etch.", "surface": "GaF₃(01-12) at its fivefold site. The reacting atom is one of the top Ga atoms, chosen for its low coordination. It starts with 5 F as neighbours, of which no F is terminal.", "notation": "Each energy is that of its equation's right side less the left, so it's negative where energy is released. What isn't in square brackets is a gas.", "series": [{"series": "On fluorides and fluorinated surfaces, a metal atom takes 1 I in exchange for the surface's halide", "what_changes": "the surface", "here": "GaF₃(01-12) at its fivefold site"}, {"series": "On surfaces of GaF₃, a metal atom takes 1 I in exchange for the surface's halide", "what_changes": "the face or the site", "here": "GaF₃(01-12) at its fivefold site"}, {"series": "On the fivefold site of the (01-12) face of a trifluoride of corner-sharing octahedra, a metal atom takes 1 I in exchange for the surface's halide", "what_changes": "the compound", "here": "GaF₃"}, {"series": "On GaF₃(01-12) at its fivefold site, one Ga atom takes 1 of an anionic ligand in exchange for the surface's halide", "what_changes": "the ligand", "here": "I"}, {"series": "On GaF₃(01-12) at its fivefold site, one Ga atom takes one I after another", "what_changes": "their number", "here": 1}], "method": {"slab": "The slab was cut from the crystal, at r²SCAN+rVV10's lattice, as a stoichiometric and nonpolar one whose ending the learned potential PET-MAD chose. Both its sides were relaxed in r²SCAN+rVV10 before its lowest atoms were held. For this record DFT relaxed all but the 56 held atoms of the slab's 192 (Ga₄₈F₁₄₄), in a periodic cell of 14.21 by 14.21 Å at 86° (2.01 nm²) that is 30 Å high.", "dft": "Plane-wave PAW DFT in our DFT code, with a cutoff of 570 eV (around which the plane waves fade out), the Γ point alone, Gaussian smearing of 0.02 eV and a dipole correction. Each gas is one molecule in a box, at the same cutoff. Structures were converged on r²SCAN+rVV10's own forces, to 0.03 eV/Å unless a doubt says otherwise, by our optimiser, in which a learned potential only chooses the next point. Each energy is then a single point with a search for lower electronic states, magnetic ones included. The values in HSE06-D3(BJ), rev-vdW-DF2, RPBE and ωB97M-V are such single points on r²SCAN+rVV10's structures, and not those methods' own minima or saddles. RPBE has no dispersion term, so can put a state that dispersion binds, as it does a large adsorbed molecule, far too high.", "search": "Each changed surface was searched with the potential PET-MAD-S 1.6, learned from r²SCAN without spin, with D3(BJ) added, in 144 to 480 relaxations from random starts, short hot dynamics, ligands placed anew and hops of anions. Only forms in which every ligand is whole and bonded to the reacting atom, and no other metal atom has moved by over 1.6 Å, were counted. Those counts include a deeper search, from new starts and with more moves of anions, for the surface without its Ga atom and 3 F. The vacancy was also searched without the limit on moves. More starts were then made from these states' forms and their relatives' (with other ligands, or more or fewer, on this slab or a like one), and most were first relaxed and ranked with a second learned potential. Such a start led DFT to the given form of [the surface without its Ga atom and 3 F, with its other metal atoms free to change sites]. This record's counts and times leave out that ranking, and the starts that weren't kept. Molecules' shapes and spins were searched with the learned potential OrbMol-v2. DFT relaxed the lowest one or few of each, and its own lowest is given. A lower form may exist.", "crystal": "The bulk crystal is GaF₃ in the space group R-3c, relaxed in r²SCAN+rVV10, with a 5×5×5 mesh of k-points."}, "known_errors": ["This sort missed our check against the temperatures at which chlorosilanes and TiCl₄ begin to etch fluoride powders, which tests only an order. Over 17 cases, the energy of an atom's whole removal from one flat face in r²SCAN+rVV10 put 28 of 38 like pairs (74%) in the measured order, where the mark was 75% and chance gives 50%. Those cases rest on seven slabs, and no other ligand or sort of surface was tested.", "A search with twice the effort and another seed led DFT to a form of one of the changed surfaces over 0.1 eV lower in 11 of 46 repeated cases (by up to 1.33 eV). Those repeats were made without any deeper search. On halides, slabs with 1.5 to 2.1 times the atoms changed 12 cases' energies by 0.076 eV on average (2.1% of their mean size), and by at most 0.22. VASP, on the same structures and where it found the same total moments, changed 26 cases' energies by 0.035 eV on average (1.3% of their mean size), and by at most 0.18. A finer k-mesh changed 24 cases' energies by 0.007 eV on average (0.2% of their mean size), and by at most 0.08.", "With two or more ligands on the atom, one search alone can miss a far lower form. ", "Molecules and crystals passed our check of the changes between like cases, against measured or tabulated enthalpies, which include the vibrations that these energies lack. r²SCAN+rVV10's mean errors, with their shares of the enthalpies' mean size, were 0.17 eV (5%) for 19 sublimations of halides, 0.10 eV (9%) for 13 gaseous dimers and adducts, 0.31 eV (33%) for 9 gas reactions that each exchange two to four F for Cl (half of it from InF₃ alone) and 0.33 eV (35%) for 4 reactions that form gaseous acetylacetonates. In the first two groups its values mostly lie above the enthalpies. On r²SCAN+rVV10's structures the four shares were 4, 8, 50 and 52% in HSE06-D3(BJ); 11, 10, 39 and 46% in rev-vdW-DF2; 43, 42, 41 and 53% in RPBE; 4, 5, 35 and 24% in ωB97M-V.", "Energies are electronic ones, extrapolated to no smearing, with no zero-point, thermal or entropy terms and no spin–orbit coupling. They hold for this slab and coverage, and the slab's size wasn't varied for this case.", "These are differences between minima. No barrier was calculated, nor any decomposition of the ligands, and each gas is the one written molecule, though some would condense or form larger ones."], "values": [{"quantity": "energy to take up the last ligand from its acid", "definition": "[the starting surface] + HI → [the surface with 1 I on its Ga atom and 1 F fewer] + HF", "eV": {"r²SCAN+rVV10": -0.36, "HSE06-D3(BJ)": -0.49, "rev-vdW-DF2": -0.4, "RPBE": -0.06, "ωB97M-V": -0.36}, "agreement": "The 4 methods with dispersion agree on the sign, and span 0.13 eV, or 36% of r²SCAN+rVV10's value. RPBE, without dispersion, has the same sign as r²SCAN+rVV10."}, {"quantity": "energy for the atom to leave with its ligands", "definition": "[the surface with 1 I on its Ga atom and 1 F fewer] → [the surface without its Ga atom and 3 F] + GaF₂I", "eV": {"r²SCAN+rVV10": 4.47, "HSE06-D3(BJ)": 4.0, "rev-vdW-DF2": 3.5, "RPBE": 1.71, "ωB97M-V": 4.27}, "agreement": "The 4 methods with dispersion agree on the sign, and span 0.97 eV, or 22% of r²SCAN+rVV10's value. RPBE, without dispersion, has the same sign as r²SCAN+rVV10."}, {"quantity": "energy for the atom to leave as its plain halide", "definition": "[the starting surface] → [the surface without its Ga atom and 3 F] + GaF₃", "eV": {"r²SCAN+rVV10": 4.76, "HSE06-D3(BJ)": 4.23, "rev-vdW-DF2": 3.73, "RPBE": 2.28, "ωB97M-V": 4.55}, "agreement": "The 4 methods with dispersion agree on the sign, and span 1.03 eV, or 22% of r²SCAN+rVV10's value. RPBE, without dispersion, has the same sign as r²SCAN+rVV10."}, {"quantity": "energy of the whole removal from this site", "definition": "[the starting surface] + HI → [the surface without its Ga atom and 3 F] + GaF₂I + HF", "eV": {"r²SCAN+rVV10": 4.11, "HSE06-D3(BJ)": 3.51, "rev-vdW-DF2": 3.1, "RPBE": 1.64, "ωB97M-V": 3.9}, "agreement": "The 4 methods with dispersion agree on the sign, and span 1.01 eV, or 25% of r²SCAN+rVV10's value. RPBE, without dispersion, has the same sign as r²SCAN+rVV10."}, {"quantity": "energy of the vacancy's healing", "definition": "[the surface without its Ga atom and 3 F] → [the surface without its Ga atom and 3 F, with its other metal atoms free to change sites]", "eV": {"r²SCAN+rVV10": -1.06, "HSE06-D3(BJ)": -1.05, "rev-vdW-DF2": -1.06, "RPBE": -1.36, "ωB97M-V": -1.1}, "agreement": "The 4 methods with dispersion agree on the sign, and span 0.05 eV, or 5% of r²SCAN+rVV10's value. RPBE, without dispersion, has the same sign as r²SCAN+rVV10."}, {"quantity": "energy of the whole removal from the bulk crystal", "definition": "[one Ga atom's share of the bulk crystal] + HI → GaF₂I + HF", "eV": {"r²SCAN+rVV10": 2.28, "HSE06-D3(BJ)": 1.81, "rev-vdW-DF2": 1.58, "RPBE": 0.5, "ωB97M-V": 2.11}, "agreement": "The 4 methods with dispersion agree on the sign, and span 0.70 eV, or 31% of r²SCAN+rVV10's value. RPBE, without dispersion, has the same sign as r²SCAN+rVV10."}, {"quantity": "dimerisation energy of the product", "definition": "2 GaF₂I → (GaF₂I)₂", "eV": {"r²SCAN+rVV10": -1.79, "HSE06-D3(BJ)": -1.61, "rev-vdW-DF2": -1.43, "RPBE": -1.05, "ωB97M-V": -1.7}, "agreement": "The 4 methods with dispersion agree on the sign, and span 0.36 eV, or 20% of r²SCAN+rVV10's value. RPBE, without dispersion, has the same sign as r²SCAN+rVV10."}, {"quantity": "energy to take up the last ligand from another reagent", "definition": "[the starting surface] + SiI₄ → [the surface with 1 I on its Ga atom and 1 F fewer] + SiFI₃", "eV": {"r²SCAN+rVV10": -0.93, "HSE06-D3(BJ)": -0.86, "rev-vdW-DF2": -0.9, "RPBE": -0.55, "ωB97M-V": -0.94}, "agreement": "The 4 methods with dispersion agree on the sign, and span 0.08 eV, or 9% of r²SCAN+rVV10's value. RPBE, without dispersion, has the same sign as r²SCAN+rVV10."}, {"quantity": "energy of the whole removal from this site by that reagent", "definition": "[the starting surface] + SiI₄ → [the surface without its Ga atom and 3 F] + GaF₂I + SiFI₃", "eV": {"r²SCAN+rVV10": 3.54, "HSE06-D3(BJ)": 3.14, "rev-vdW-DF2": 2.6, "RPBE": 1.16, "ωB97M-V": 3.33}, "agreement": "The 4 methods with dispersion agree on the sign, and span 0.94 eV, or 27% of r²SCAN+rVV10's value. RPBE, without dispersion, has the same sign as r²SCAN+rVV10."}], "notes": ["In the search for the surface with 1 I on its Ga atom and 1 F fewer, the learned potential met a form 0.16 eV below its own lowest, in which a ligand was no longer bonded to the reacting atom, and which DFT didn't calculate. That form was passed over, so the state may be metastable.", "The energies of leaving and removal are to the vacancy at the atom's own site. Adding the energy of healing gives them once its neighbours have moved."], "states": {"about": "All of these are r²SCAN+rVV10's, unless a key names another method. An atom's number is its place in the cell, and a bonded neighbour is any atom within about 1.3 times the sum of the covalent radii. A slab's gap and edges are those of the whole thin slab at its k-points, surface states and underside included, so they aren't the material's own. Where a molecule has no bound empty level, its LUMO is a state of its box. The dipole is the whole cell's, and is positive where its positive end is on top. Numbers differ from state to state. Positions are those of the reacting atom, its ligands and their bonded neighbours, or of the atoms around a vacancy, with the vacuum along +z.", "each": [{"state": "the starting surface", "formula": "Ga₄₈F₁₄₄", "bonded_neighbours_Å": {"Ga44": "F173 1.83, F96 1.84, F172 1.84, F171 1.85, F175 1.85"}, "bonds_that_tie_it_to_the_surface_Å": {"Ga44": [1.83, 1.84, 1.84, 1.85, 1.85]}, "bader_charges_e": {"Ga44": 2.23}, "gap_eV": {"r²SCAN+rVV10": 4.49, "HSE06-D3(BJ)": 6.03}, "band_edges_from_the_vacuum_eV": {"r²SCAN+rVV10": {"highest_filled": -10.25, "lowest_empty": -5.76}, "HSE06-D3(BJ)": {"highest_filled": -11.43, "lowest_empty": -5.4}}, "dipole_e_Å": 0.0, "positions_Å": "Ga44 1.17 7.77 14.68; F96 -0.48 7.32 15.37; F171 2.97 8.10 14.45; F172 1.01 9.45 15.44; F173 0.60 8.18 12.99; F175 1.55 5.98 14.48"}, {"state": "the surface with 1 I on its Ga atom and 1 F fewer", "formula": "Ga₄₈IF₁₄₃", "other_starts_relaxed_by_dft_lie_higher_by_eV": [0.5, 0.95, 1.18], "bonded_neighbours_Å": {"Ga44": "F172 1.88, F96 1.88, F175 1.89, F173 1.91, F171 1.92, I192 2.83"}, "bonds_that_tie_it_to_the_surface_Å": {"Ga44": [1.88, 1.88, 1.89, 1.91, 1.92]}, "ligands'_bonds_to_metal_atoms_Å": ["I: I192–Ga44 2.83, I192–Ga46 2.64"], "rise_from_its_starting_place_Å": 0.17, "bader_charges_e": {"Ga44": 2.1, "I192": -0.28}, "gap_eV": {"r²SCAN+rVV10": 2.96, "HSE06-D3(BJ)": 3.83}, "band_edges_from_the_vacuum_eV": {"r²SCAN+rVV10": {"highest_filled": -8.31, "lowest_empty": -5.34}, "HSE06-D3(BJ)": {"highest_filled": -8.81, "lowest_empty": -4.98}}, "dipole_e_Å": 0.5, "positions_Å": "Ga44 1.32 7.79 14.86; Ga46 4.63 7.72 15.03; F96 -0.43 7.35 15.38; F171 3.03 8.23 14.09; F172 0.90 9.57 15.30; F173 0.66 8.10 13.08; F175 1.63 5.98 14.44; I192 3.02 7.89 17.11"}, {"state": "HI", "formula": "HI", "bonded_neighbours_Å": {"H1": "I2 1.61"}, "bader_charges_e": {"H1": -0.06, "I2": 0.06}}, {"state": "HF", "formula": "HF", "bonded_neighbours_Å": {"H1": "F2 0.92"}, "bader_charges_e": {"H1": 0.72, "F2": -0.72}}, {"state": "the surface without its Ga atom and 3 F", "formula": "Ga₄₇F₁₄₁", "other_starts_relaxed_by_dft_lie_higher_by_eV": [0.08, 0.1, 0.12, 0.19], "bonded_neighbours_Å": {"F170": "Ga40 1.77", "F172": "Ga44 1.72", "F95": "Ga15 1.73", "Ga47": "F180 1.72, F158 1.84, F173 1.89, F166 1.92, F76 1.93", "Ga44": "F172 1.72, F168 1.85, F169 1.89, F98 1.91, F171 1.92", "Ga45": "F179 1.72, F140 1.83, F127 1.86, F148 1.94, F167 1.97", "Ga31": "F174 1.86, F138 1.87, F141 1.90, F139 1.91, F137 1.92, F140 1.94"}, "gap_eV": {"r²SCAN+rVV10": 4.33, "HSE06-D3(BJ)": 5.87}, "dipole_e_Å": 0.64, "positions_Å": "Ga31 8.52 7.81 14.83; Ga44 1.09 4.17 14.93; Ga45 5.00 7.67 15.12; Ga47 1.45 11.27 14.92; F95 12.64 7.85 16.36; F170 0.66 8.26 12.97; F172 1.39 5.84 15.25"}, {"state": "GaF₂I", "formula": "GaIF₂", "bonded_neighbours_Å": {"Ga1": "F3 1.73, F2 1.73, I4 2.42"}, "bader_charges_e": {"Ga1": 1.7, "F2": -0.7, "F3": -0.7, "I4": -0.3}, "homo_lumo_gap_eV": {"r²SCAN+rVV10": 4.73, "HSE06-D3(BJ)": 5.47}, "positions_Å": "Ga1 8.04 7.88 7.81; F2 8.33 9.58 7.79; F3 7.04 7.33 6.52; I4 8.97 6.40 9.48"}, {"state": "GaF₃", "formula": "GaF₃", "bonded_neighbours_Å": {"Ga1": "F4 1.72, F2 1.72, F3 1.72"}, "bader_charges_e": {"Ga1": 2.07, "F4": -0.69}}, {"state": "the surface without its Ga atom and 3 F, with its other metal atoms free to change sites", "formula": "Ga₄₇F₁₄₁", "other_starts_relaxed_by_dft_lie_higher_by_eV": [0.74, 0.94, 0.95, 1.15, 1.26], "bonded_neighbours_Å": {"F172": "Ga45 1.95, Ga44 1.96", "Ga45": "F95 1.85, F170 1.86, F169 1.90, F172 1.95, F97 1.98, F96 1.99", "F169": "Ga45 1.90, Ga47 1.97", "F170": "Ga45 1.86, Ga40 1.89", "F95": "Ga45 1.85, Ga15 1.92", "Ga15": "F174 1.71, F179 1.89, F99 1.90, F177 1.91, F95 1.92", "Ga31": "F139 1.72, F138 1.84, F137 1.90, F166 1.91, F127 2.01", "Ga16": "F102 1.85, F101 1.87, F100 1.89, F177 1.90, F99 1.91, F98 1.93"}, "gap_eV": {"r²SCAN+rVV10": 4.44, "HSE06-D3(BJ)": 5.98}, "dipole_e_Å": 0.3}, {"state": "(GaF₂I)₂", "formula": "Ga₂I₂F₄", "bonded_neighbours_Å": {"Ga1": "F3 1.73, F7 1.91, F2 1.91, I4 2.42", "Ga5": "F6 1.73, F2 1.91, F7 1.91, I8 2.42"}, "bader_charges_e": {"Ga1": 1.76, "Ga5": 1.76, "F7": -0.74, "I8": -0.31}}, {"state": "SiI₄", "formula": "SiI₄", "bonded_neighbours_Å": {"Si1": "I5 2.44, I3 2.44, I2 2.44, I4 2.44"}, "bader_charges_e": {"Si1": 2.04, "I5": -0.51}}, {"state": "SiFI₃", "formula": "SiI₃F", "bonded_neighbours_Å": {"Si1": "F2 1.58, I5 2.42, I3 2.42, I4 2.42"}, "bader_charges_e": {"Si1": 2.5, "F2": -0.87, "I5": -0.54}}]}, "run_times": ["r²SCAN+rVV10 relaxation in our DFT code, with the learned potential PET-MAD choosing the steps, 16 runs (188 to 192 atoms): 59 to 574 s each on 16 vCPUs (AMD EPYC, AMD EPYC 9755, Intel Xeon).", "r²SCAN+rVV10 single point in our DFT code, with a search for lower electronic states, 16 runs (188 to 192 atoms): 98 to 348 s each on 16 vCPUs (AMD EPYC, AMD EPYC 9755, Intel Xeon).", "search for low forms with the learned potential PET-MAD and D3(BJ), 5 runs (188 to 192 atoms): 2,284 to 4,671 s each on 16 vCPUs (AMD EPYC, Intel Xeon).", "search for low forms with the learned potential PET-MAD and D3(BJ) (192 atoms): 2,441 s on 32 vCPUs (Intel Xeon).", "rev-vdW-DF2 single point in our DFT code, with a search for lower electronic states, 4 runs (188 to 192 atoms): 71 to 408 s each on 16 vCPUs (AMD EPYC, AMD EPYC 9755, Intel Xeon).", "RPBE single point in our DFT code, with a search for lower electronic states, 4 runs (188 to 192 atoms): 50 to 184 s each on 16 vCPUs (AMD EPYC, AMD EPYC 9755, Intel Xeon).", "HSE06-D3(BJ) single point in our DFT code, with a search for lower electronic states, 2 runs (188 to 192 atoms): 20 to 21 s each on one H200.", "ωB97M-V single point in our DFT code, with a search for lower electronic states (192 atoms): 58 s on one H200.", "HSE06-D3(BJ) single point in our DFT code, with a search for lower electronic states, 2 runs (188 to 192 atoms): 21 to 22 s each on one H100.", "ωB97M-V single point in our DFT code, with a search for lower electronic states, 3 runs (188 to 192 atoms): 59 to 64 s each on one H100.", "search for a molecule's low forms with the learned potential OrbMol-v2, 7 runs (2 to 7 atoms): 9 to 18 s each on 8 vCPUs (AMD EPYC, Intel Xeon).", "r²SCAN+rVV10 relaxation of a molecule in our DFT code, with the learned potential OrbMol-v2 choosing the steps, 7 runs (2 to 8 atoms): 12 to 25 s each on 16 vCPUs (AMD EPYC, Intel Xeon).", "r²SCAN+rVV10 single point of a molecule in our DFT code, with a search for lower electronic states, 6 runs (2 to 5 atoms): 29 to 108 s each on 8 vCPUs (AMD EPYC, Intel Xeon).", "rev-vdW-DF2 single point of a molecule in our DFT code, with a search for lower electronic states, 6 runs (2 to 5 atoms): 18 to 84 s each on 8 vCPUs (AMD EPYC, Intel Xeon).", "RPBE single point of a molecule in our DFT code, with a search for lower electronic states, 6 runs (2 to 5 atoms): 9 to 66 s each on 8 vCPUs (AMD EPYC, Intel Xeon).", "HSE06-D3(BJ) single point of a molecule in our DFT code, with a search for lower electronic states, 3 runs (2 to 4 atoms): 19 to 23 s each on 8 vCPUs (AMD EPYC).", "ωB97M-V single point of a molecule in our DFT code, with a search for lower electronic states, 3 runs (2 to 4 atoms): 61 to 90 s each on 8 vCPUs (AMD EPYC).", "HSE06-D3(BJ) single point of a molecule in our DFT code, with a search for lower electronic states, 2 runs (4 to 8 atoms): 34 to 63 s each on 16 vCPUs (AMD EPYC, Intel Xeon).", "ωB97M-V single point of a molecule in our DFT code, with a search for lower electronic states, 2 runs (4 to 8 atoms): 89 to 97 s each on 16 vCPUs (AMD EPYC, Intel Xeon).", "r²SCAN+rVV10 single point of a molecule in our DFT code, with a search for lower electronic states (8 atoms): 57 s on 16 vCPUs (Intel Xeon).", "rev-vdW-DF2 single point of a molecule in our DFT code, with a search for lower electronic states (8 atoms): 28 s on 16 vCPUs (Intel Xeon).", "RPBE single point of a molecule in our DFT code, with a search for lower electronic states (8 atoms): 55 s on 16 vCPUs (Intel Xeon).", "HSE06-D3(BJ) single point of a molecule in our DFT code, with a search for lower electronic states, 2 runs (5 atoms): 11 to 17 s each on one H200.", "ωB97M-V single point of a molecule in our DFT code, with a search for lower electronic states, 2 runs (5 atoms): 18 to 20 s each on one H200.", "r²SCAN+rVV10 single point of the bulk crystal in our DFT code, with a search for lower electronic states (8 atoms): 5 s on 16 vCPUs (AMD EPYC).", "rev-vdW-DF2 single point of the bulk crystal in our DFT code, with a search for lower electronic states (8 atoms): 5 s on 16 vCPUs (AMD EPYC).", "RPBE single point of the bulk crystal in our DFT code, with a search for lower electronic states (8 atoms): 4 s on 16 vCPUs (AMD EPYC).", "HSE06-D3(BJ) single point of the bulk crystal in our DFT code, with a search for lower electronic states (8 atoms): 56 s on 16 vCPUs (AMD EPYC).", "ωB97M-V single point of the bulk crystal in our DFT code, with a search for lower electronic states (8 atoms): 18 s on one H200."]}